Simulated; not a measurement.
{"formula": "PdAuF4", "space_group": "C2/c", "property": "surface energy and work function", "of": {"face": "(1 1 -1)", "terminations": ["half a plane of F, with Au at 0.51 Å beneath it as cut", "half a plane of F, with F at 0.71 Å and F at 1.21 Å beneath it as cut"]}, "method": {"name": "r²SCAN on a slab", "program": "dft", "known_error": "In our r²SCAN tests on four faces of Fe and Ni, work functions were 0.25 to 1.0 eV too low, and Fe's mean surface energy matched measurement; other magnets' are untested."}, "notes": ["The slab was started in the crystal's magnetic order, and no other was tried at the face.", "The surface stress is rough: in our test on one face of a metal, it went from 0.8 to 1.9 N/m with the mesh and the thickness.", "The moments are sizes, for each element's outermost atoms, however deep those lie. Each is within a sphere whose radius is about 0.4 of its atom's shortest bond, so a change in that bond at the face changes the value by that alone.", "The cut leaves half of one plane on each side, and a face that ends in a whole plane can have very different values.", "The cut breaks 1.3 Au–F (2.01 Å) and 1.3 Pd–F (2.03 Å) bonds per nm², for the two new faces together.", "The slab's two sides differ, so its energy and stress are their means, and any pair of numbers is in the order of the terminations.", "The slab is bare and stoichiometric. A learned potential (PET-OMat) chose its cut and starting positions, from which r²SCAN relaxed it, with its middle held. A reconstruction may have been missed, and no other thickness was tried.", "The values leave out spin–orbit coupling.", "The remaining notes are on the crystal's structure and ground state.", "Without a U, r²SCAN can turn an insulating oxide or halide with moments into a metal.", "r²SCAN can give a metal moments that are too large, or that the real one lacks, and can choose the wrong order."], "caution": "Some of these results are doubtful; see the notes after them.", "structure": {"cell": {"a": 7.008, "b": 12.857, "c": 5.419, "beta": 128.07}, "sites": [["Pd", "4e", 0, 0.3109, 0.25], ["Au", "4a", 0, 0, 0], ["F", "8f", 0.1842, 0.4237, 0.2124], ["F", "8f", 0.1992, 0.1993, 0.249]], "relaxed_in": "r²SCAN", "starting_structure": "a calculated one from the Alexandria database", "slab": {"atoms": 72, "thickness_A": 14.7, "surface_cell": {"a": 5.63, "b": 13.95, "gamma": 85.7}}}, "values": {"mean_surface_energy_J_per_m2": 0.24, "work_function_eV": [7.05, 7.09], "mean_tensile_surface_stress_averaged_over_directions_N_per_m": -0.1, "outer_atoms_move_out_from_slab_middle_A": [{"F": -0.01}, {"F": -0.48}], "moment_within_spheres_of_topmost_atoms_μB": [{"Pd": 0.58}, {"Pd": 0.01}], "their_moment_within_spheres_in_the_crystal_μB": [{"Pd": 0.83}, {"Pd": 0.83}]}, "ground_state": {"method": "r²SCAN", "program": "dft", "energy_above_hull_meV_per_atom": 95, "magnetic_order": "antiferromagnetic"}, "notes_on_the_results": {"notes": ["The atoms of so soft a crystal can stay where the learned potential left them, with forces under the limit, so the outer atoms' moves are unsure.", "Another cut of this face gives 0.22 J/m², as the mean of its two sides."]}, "run_times": {"this_property": ["The learned potential PET-OMat, first guess at the structure, which DFT may not use (24 atoms): 14 s on 4 vCPUs (AMD EPYC).", "The learned potential PET-OMat, screening and relaxations of candidate slabs, 5 runs: from 2.2 min (at most 96 atoms, 1 face) to 11 min (at most 96 atoms, 12 faces) on 16 vCPUs, summing to 22 min.", "r²SCAN relaxation in a fixed cell, 6 runs (spin-polarised, cell with vacuum): from 5.2 min (48 atoms, 28 k-points, 9 steps) to 39 min (72 atoms, 21 k-points, 14 steps) on 16 vCPUs (Intel Xeon), summing to 87 min.", "r²SCAN single point, 9 runs (spin-polarised): from 2.9 min (24 atoms, 640 k-points) to 18 min (72 atoms, 40 k-points, cell with vacuum) on 16 vCPUs (Intel Xeon), summing to 73 min.", "Together these used 49 vCPU-hours.", "These runs were for 6 cuts of its faces together."]}}